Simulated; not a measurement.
{"formula": "La7Fe2Bi3", "space_group": "Cmmm", "property": "Bader charges", "method": {"name": "r²SCAN+rVV10, with Bader's analysis of the density", "program": "our DFT code", "known_error": "In our tests on over 100 crystals, our DFT code's and VASP's mean charges of an element differed by 0.01 e in the median, and by about 0.3 e at most, in perchlorates, where our DFT code's match a calculation with all the electrons."}, "notes": ["Sites are numbered by element in the order of the structure's list, and are given only where an element's atoms differ by 0.05 e or more.", "A Bader charge is not an oxidation state: in a salt it's usually smaller, and in an alloy it also counts how the atoms share the space.", "Our own script averages the atoms' charges, and gives any maximum of the density on a bond between two like atoms of a non-metal or metalloid to those atoms.", "Electrons between the atoms, as in an electride, count as an atom's unless the density has a maximum there.", "The values leave out spin–orbit coupling.", "The remaining notes are on the crystal's structure and ground state.", "r²SCAN puts the magnetic metals Cr, Fe and Co too low in energy beside many of their compounds, so one that has been made can seem unstable, most of all where that element is among its competing phases."], "caution": "The crystal's structure or ground state is in some doubt; see the notes after the results.", "values": {"mean_charges_e": {"La": 1.01, "Fe": -1.13, "Bi": -1.61}, "charges_of_unlike_sites_e": {"La1": 0.92, "La2": 1.18, "La3": 1.02, "La4": 0.88, "Bi1": -1.65, "Bi2": -1.59}, "mean_basin_volumes_Å3": {"La": 25.4, "Fe": 18.2, "Bi": 45.8}}, "structure": {"cell": {"a": 5.223, "b": 27.211, "c": 4.949}, "sites": [["La", "2a", 0, 0, 0], ["La", "4i", 0, 0.2046, 0], ["La", "4i", 0, 0.4025, 0], ["La", "4j", 0, 0.0991, 0.5], ["Fe", "4i", 0, 0.0923, 0], ["Bi", "2c", 0.5, 0, 0.5], ["Bi", "4j", 0, 0.3103, 0.5]], "relaxed_in": "r²SCAN+rVV10", "starting_structure": "a calculated one from the Alexandria database"}, "ground_state": {"method": "r²SCAN+rVV10", "program": "our DFT code", "energy_above_hull_meV_per_atom": 157, "magnetic_order": "antiferromagnetic", "kind_of_order_is_decided_in_this_method": false}, "notes_on_the_results": {"notes": ["The remaining notes are on the crystal's structure and ground state.", "The magnetic order is undecided, since the lowest states are too close to rank with confidence. DFT often gives a metal weak moments that the real one lacks, so this one's may not be real."]}, "run_times": {"this_property": ["Our DFT code, r²SCAN+rVV10 single point with Bader charges (24 atoms, 120 k-points, spin-polarised): 4.9 min on 16 vCPUs (Intel Xeon)."]}}